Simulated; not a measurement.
{"formula": "Rb2Ti4O9", "space_group": "C2/m", "property": "elastic stiffness", "method": {"name": "r²SCAN, from the stresses under strains of about 1% with the atoms relaxed, at 0 K", "program": "dft", "known_error": "In our tests of r²SCAN on semiconductors and insulators without moments, the bulk modulus was typically 6% from the measured one (167 crystals), and the shear modulus 4%, mostly too high (57)."}, "notes": ["The constants are the independent ones, in Voigt's notation, with x along a and y in the plane of a and b.", "The first three moduli are a polycrystal's, as Hill's means of Reuss's and Voigt's bounds, and they give the sound speeds and the Debye temperature. The hydrostatic bulk modulus is a single crystal's, in the limit of zero pressure. The minimum conductivity is Cahill's estimate of what vibrations alone would carry in the same solid fully disordered, at high temperature, and isn't the crystal's.", "An elastically stable crystal can still have unstable vibrations.", "The remaining notes are on the crystal's structure and ground state.", "In a wide-gap oxide of Ti, V, Nb, Ta, Mo or W, the gap in r²SCAN is typically 0 to 15% below the measured edge of absorption, by our tests."], "caution": "Some of these results are doubtful; see the notes after them.", "values": {"bulk_modulus_GPa": 75.5, "shear_modulus_GPa": 37.0, "young_modulus_GPa": 95.3, "poisson_ratio": 0.29, "elastically_stable": true, "elastic_constants_GPa": {"C11": 70.6, "C12": 46.5, "C13": 54.5, "C22": 212, "C23": 63.8, "C33": 153, "C44": 61.7, "C55": 42.6, "C66": 24.7, "C15": 6.8, "C25": 5.5, "C35": -29.5, "C46": -7.3}, "density_g_per_cm3": 4.01, "hydrostatic_bulk_modulus_GPa": 66.0, "bulk_modulus_bounds_GPa": [66.0, 85.1], "shear_modulus_bounds_GPa": [30.0, 43.9], "universal_anisotropy_index": 2.6, "bulk_over_shear_modulus": 2.04, "young_moduli_along_x_y_z_GPa": [41.8, 172, 77.9], "linear_compressibilities_along_x_y_z_per_TPa": [12.2, 1.7, 1.2], "longitudinal_sound_speed_km_per_s": 5.58, "transverse_sound_speed_km_per_s": 3.03, "mean_sound_speed_km_per_s": 3.39, "debye_temperature_K": 418, "minimum_lattice_thermal_conductivity_W_per_m_K": 1.1}, "structure": {"cell": {"a": 19.095, "b": 3.794, "c": 12.07, "beta": 106.6}, "sites": [["Rb", "4i", 0.0205, 0, 0.331], ["Rb", "4i", 0.0839, 0, 0.0825], ["Ti", "4i", 0.2537, 0, 0.8342], ["Ti", "4i", 0.2952, 0, 0.6035], ["Ti", "4i", 0.3347, 0, 0.3756], ["Ti", "4i", 0.373, 0, 0.1394], ["O", "4i", 0.1544, 0, 0.8565], ["O", "4i", 0.1942, 0, 0.6414], ["O", "4i", 0.2305, 0, 0.4217], ["O", "4i", 0.2668, 0, 0.2001], ["O", "4i", 0.3145, 0, 0.9735], ["O", "4i", 0.3348, 0, 0.7565], ["O", "4i", 0.3727, 0, 0.5374], ["O", "4i", 0.4094, 0, 0.3172], ["O", "4i", 0.459, 0, 0.1215]], "relaxed_in": "r²SCAN", "starting_structure": "a calculated one from the Materials Cloud three-dimensional crystals database, as copied in the data set Massive Atomic Diversity"}, "ground_state": {"method": "r²SCAN", "program": "dft", "energy_above_hull_meV_per_atom": 0, "magnetic_order": "none"}, "notes_on_the_results": {"notes": ["The crystal is so anisotropic that its polycrystal's shear modulus, and what follows from that, is only a rough guide."]}, "run_times": {"this_property": ["r²SCAN relaxation in a fixed cell for the elastic constants (30 atoms, 60 k-points, 7 steps): 4 s on one H100 GPU.", "r²SCAN relaxation in a fixed cell for the elastic constants, 7 runs (30 atoms, 60 k-points): from 90 s to 3.4 min (both of those: 7 steps) on 4 vCPUs, summing to 15 min.", "r²SCAN relaxation in a fixed cell for the elastic constants (30 atoms, 60 k-points, 3 steps): 25 s on 16 vCPUs (Intel Xeon).", "Together these used 68 vCPU-minutes and 4 s of an H100."]}}